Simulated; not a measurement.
{"formula": "MgIrGe", "space_group": "P-62m", "property": "electric field gradients and quadrupole couplings", "method": {"name": "r²SCAN", "program": "dft", "known_error": "These runs use's own PAW data, which differ from the ground state's."}, "notes": ["The gradients are for atoms at rest. Vzz is the tensor's principal value of largest size. A coupling is the size of eQVzz/h, for the isotope's tabulated quadrupole moment Q (Stone, IAEA, INDC(NDS)-0833, 2021). A site's number counts its element's sites in the structure's order.", "Spin–orbit coupling is left out, which can move the gradients at and beside Ir. In our tests it moved some heavy elements' by next to nothing, and Bi's in Bi₂Se₃ by over half."], "caution": "Some of these results are doubtful; see the notes after them.", "structure": {"cell": {"a": 6.585, "c": 3.81}, "sites": [["Mg", "3f", 0.4109, 0, 0], ["Ir", "3g", 0.7457, 0, 0.5], ["Ge", "1a", 0, 0, 0], ["Ge", "2d", "1/3", "2/3", 0.5]], "relaxed_in": "r²SCAN", "starting_structure": "a calculated one from the Alexandria database"}, "values": {"sites": {"Mg": {"Vzz_1e21_V_per_m2": 0.88, "asymmetry": 0.81, "isotope": "25Mg", "quadrupole_coupling_size_MHz": 4.24, "highest_NQR_line_MHz": 1.16}, "Ir": {"Vzz_1e21_V_per_m2": 20.7, "asymmetry": 0.01, "Vzz_axis": "along c", "isotope": "191Ir", "quadrupole_coupling_size_MHz": 409, "highest_NQR_line_MHz": 204}, "Ge1": {"Vzz_1e21_V_per_m2": -6.56, "asymmetry": 0.0, "isotope": "73Ge", "quadrupole_coupling_size_MHz": 31.1, "highest_NQR_line_MHz": 5.18}, "Ge2": {"Vzz_1e21_V_per_m2": 11.4, "asymmetry": 0.0, "isotope": "73Ge", "quadrupole_coupling_size_MHz": 54.2, "highest_NQR_line_MHz": 9.03}}}, "ground_state": {"method": "r²SCAN", "program": "dft", "energy_above_hull_meV_per_atom": 63, "magnetic_order": "none"}, "notes_on_the_results": {"notes": ["By Löwdin's projections in the DFT code, Ir's d orbitals hold 8.27 electrons, and dxy + dx²−y² − (dxz + dyz)/2 − dz² is −0.13, with z along the axis of Vzz. These counts move charge from anions to cations, so they compare only between sites with like neighbours, and to about 0.03 electron. A positive imbalance makes Vzz more positive, but uneven p orbitals, which aren't counted, often outweigh it.", "The gradient at Ir is less sure than the known error says.", "At Mg, Ge1 and Ge2, a coarser mesh of k-points may change the gradient by up to a quarter, or by 0.04 × 10²¹ V/m² where it is small.", "Where the asymmetry is near 1, Vzz's sign and axis say little.", "The remaining notes are on the crystal's structure and ground state.", "The crystal lies 63 meV per atom above another structure of this formula, one from OQMD in space group Pnma."]}, "run_times": {"this_property": ["r²SCAN single point with electric field gradients (9 atoms, 3,549 k-points): 2.7 min on 4 vCPUs (Intel Xeon).", "r²SCAN single point with electric field gradients on a coarser k-mesh as a check (9 atoms, 1,700 k-points): 33 s on 4 vCPUs (Intel Xeon).", "r²SCAN single point (9 atoms, 832 k-points): 47 s on 4 vCPUs (Intel Xeon).", "Together these used 16 vCPU-minutes."]}}